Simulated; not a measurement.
{"formula": "FeCr2SeS3", "space_group": "Imm2", "property": "band gap", "method": {"name": "HSE06, without phonons or spin–orbit coupling", "program": "dft", "known_error": "In our tests on 44 magnetic insulators of 3d metals, HSE06 missed the measured gap, mostly an edge of absorption, by 0.7 eV on average, and was usually too wide."}, "notes": ["The least direct gap is taken within one spin.", "HSE06 can open a false gap in a magnetic chalcogenide, pnictide or intermetallic compound of V, Cr, Fe, Co or Ni that is really a metal, or make a real gap far too wide: in one of our tests three times the measured one.", "Coordinates of k are in the reciprocal axes of the conventional cell.", "The remaining notes are on the crystal's structure and ground state.", "r²SCAN's large moments can open a gap in a chalcogenide or pnictide of Fe, Co or Ni that is really a metal, as FeSe is, though a real gap may also be over twice as wide.", "r²SCAN can choose the wrong magnetic order, or give one to a crystal that really has none."], "caution": "The crystal's structure or ground state is in some doubt; see the notes after the results.", "structure": {"cell": {"a": 7.169, "b": 7.126, "c": 10.102}, "sites": [["Fe", "2a", 0, 0, 0], ["Fe", "2b", 0, 0.5, 0.223], ["Cr", "4c", 0.2439, 0, 0.3532], ["Cr", "4d", 0, 0.2482, 0.5981], ["Se", "4d", 0, 0.2596, 0.8467], ["S", "4c", 0.229, 0, 0.5911], ["S", "4c", 0.2748, 0, 0.115], ["S", "4d", 0, 0.2335, 0.3573]], "relaxed_in": "r²SCAN", "starting_structure": "a calculated one from the Materials Project"}, "values": {"band_gap_eV": 1.36, "gap_type": "between opposite spins", "valence_top_at": "Γ", "conduction_bottom_at": "zone-boundary point k = (0, 0, 1)", "least_direct_gap_eV": 1.82, "least_direct_gap_at": "Γ"}, "ground_state": {"method": "r²SCAN", "program": "dft", "energy_above_hull_meV_per_atom": 2, "band_gap_eV": 0.36, "magnetic_order": "ferrimagnetic"}, "notes_on_the_results": {"notes": ["The valence top is in the minority spin, and the conduction bottom in the other.", "The remaining notes are on the crystal's structure and ground state.", "Learned potentials relaxed some other structures of this formula and put them higher, and DFT didn't calculate them, so one may still be lower."]}, "run_times": {"this_property": ["HSE06 single point with band energies (14 atoms, 3×3×3 k-mesh, bands at 9 k-points, spin-polarised): 53 s on 16 vCPUs (AMD EPYC)."]}}